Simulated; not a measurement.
{"formula": "Mg4NiO5", "space_group": "C2/m", "property": "band gap", "method": {"name": "HSE06, without phonons or spin–orbit coupling", "program": "dft", "known_error": "In our tests on 44 magnetic insulators of 3d metals, HSE06 missed the measured gap, mostly an edge of absorption, by 0.7 eV on average, and was usually too wide."}, "notes": ["The least direct gap is taken within one spin.", "HSE06's band edges were sought on its k-mesh, at points where the ground state's bands lie at or near their edges, and where its own levels pointed to a narrower gap. So a place that symmetry doesn't fix is usually taken from those bands, and is only rough.", "Excitations within a partly filled d shell can absorb light far below this gap.", "Coordinates of k are in the reciprocal axes of the conventional cell.", "The remaining notes are on the crystal's structure and ground state.", "r²SCAN+U can choose the wrong magnetic order, or give one to a crystal that really has none."], "caution": "The crystal's structure or ground state is in some doubt; see the notes after the results.", "structure": {"cell": {"a": 9.839, "b": 2.972, "c": 7.266, "beta": 119.47}, "sites": [["Mg", "4i", 0.202, 0, 0.8004], ["Mg", "4i", 0.4017, 0, 0.6031], ["Ni", "2a", 0, 0, 0], ["O", "2c", 0, 0, 0.5], ["O", "4i", 0.2006, 0, 0.3014], ["O", "4i", 0.3985, 0, 0.1004]], "relaxed_in": "r²SCAN+U (U = 2.4 eV on Ni)", "starting_structure": "a calculated one from the Alexandria database"}, "values": {"band_gap_eV": 5.26, "gap_type": "between opposite spins", "valence_top_at": "zone-boundary point k = (1, 0, −0.5)", "conduction_bottom_at": "near k = (0.99, 0.21, −0.5)", "least_direct_gap_eV": 5.72, "least_direct_gap_at": "near k = (0.67, 0, −0.44)", "sizes_of_the_largest_moments_within_atomic_spheres_μB": {"Ni": 1.71}}, "ground_state": {"method": "r²SCAN+U", "program": "dft", "energy_above_hull_meV_per_atom": 6, "band_gap_eV": 4.01, "magnetic_order": "ferromagnetic", "kind_of_order_is_decided_in_this_method": false}, "notes_on_the_results": {"notes": ["The valence top is in the majority spin, and the conduction bottom in the other.", "The remaining notes are on the crystal's structure and ground state.", "The magnetic order is undecided, since the lowest states are too close to rank with confidence.", "The gap depends on the order: in r²SCAN+U and on the same k-points, another state, with opposed spins and no net moment, has a gap that is 0.05 eV wider."]}, "run_times": {"this_property": ["HSE06 single point with band energies (10 atoms, 81 k-points, bands at 10 k-points, spin-polarised): 21 s on 16 vCPUs (AMD EPYC)."]}}